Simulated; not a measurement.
{"formula": "CoNi2Pd", "space_group": "R3m", "property": "orbital make-up of the electronic states", "method": {"name": "r²SCAN, with Löwdin's projections of the states", "program": "our DFT code", "known_error": "In our tests on 61 crystals, our DFT code and VASP agreed within 0.05 eV on a centre and 1 point on a share nine times in ten, but another choice of orbitals often changes a share by 10 to 60% of itself, and typically moves a centre by 0.1 eV, or by 0.3 for an early metal's d and 0.7 for a metal's p."}, "notes": ["Our DFT code projects the states on free atoms' orbitals, made orthogonal by Löwdin's method, and our own script averages over energy, so counts and shares are approximate.", "A shell's centre is the mean energy of the middle 80% of its filled states, over all its element's atoms, and its marks are the means around their 10% and 90% points. Its count includes its share of the bonds, so a formally empty shell has one too.", "Energies are from the Fermi level, and states are counted down to −12 eV. A shell may have gaps between its marks, so its centre is a mean and needn't be a level. Weight in a distant band can pull a mark far out, and the centre too.", "Densities of states are of both spins, and are converged to about 5%, except beside narrow peaks and in dips. Those at the Fermi level are averaged over about 0.1 eV, so beside a steep edge they take in its tail.", "The rest of the states lies in shells that aren't named, such as most elements' outer s, or in no orbital, as between the atoms. Most metals' empty p shells aren't projected on, so their neighbours' counts and shares take in part of that weight.", "The remaining notes are on the crystal's structure and ground state.", "r²SCAN puts the magnetic metals Cr, Fe and Co too low in energy beside many of their compounds, so one that has been made can seem unstable, most of all where that element is among its competing phases.", "r²SCAN can give a metal moments that are too large, or that the real one lacks, and can choose the wrong order."], "values": {"filled_shells": {"Co 3d": {"electrons_per_atom": 7.7, "centre_eV": -3.05, "lower_mark_eV": -5.0, "upper_mark_eV": -1.0}, "Ni 3d": {"electrons_per_atom": 8.8, "centre_eV": -2.21, "lower_mark_eV": -4.2, "upper_mark_eV": -0.8}, "Pd 4d": {"electrons_per_atom": 9.3, "centre_eV": -3.37, "lower_mark_eV": -5.6, "upper_mark_eV": -0.9}}, "states_at_the_fermi_level_per_eV_per_atom": 1.01, "mean_states_per_eV_per_atom_in_ranges_from_the_fermi_level": {"−1.5 to 0 eV": 1.53, "−0.3 to 0 eV": 0.95, "0 to 0.3 eV": 1.17, "0 to 1.5 eV": 0.81}, "shares_at_the_fermi_level_percent": {"Ni 3d": 55, "Co 3d": 21, "Pd 4d": 15, "the rest": 9}, "states_at_the_fermi_level_per_eV_per_atom_of_its_element": {"Co 3d": 0.85, "Ni 3d": 1.1, "Pd 4d": 0.6}}, "structure": {"cell": {"a": 2.579, "c": 24.707}, "sites": [["Co", "3a", 0, 0, 0], ["Ni", "3a", 0, 0, 0.2553], ["Ni", "3a", 0, 0, 0.4112], ["Pd", "3a", 0, 0, 0.8332]], "relaxed_in": "r²SCAN", "starting_structure": "a calculated one from the Alexandria database"}, "ground_state": {"method": "r²SCAN", "program": "our DFT code", "energy_above_hull_meV_per_atom": 87, "magnetic_order": "ferromagnetic"}, "notes_on_the_results": {"notes": ["Within 1.5 eV of the Fermi level the density of states, per eV and atom and averaged over about 0.1 eV, is highest (2.63) at −1.40 eV. Within 1.5 eV of the Fermi level it is lowest (0.31) at the upper end of that range."]}, "run_times": {"this_property": ["Our DFT code, r²SCAN single point with density of states (4 atoms, 16×16×16 k-mesh, 29×29×29 k-mesh for the density of states, spin-polarised): 2.8 min on 16 vCPUs (Intel Xeon)."]}}